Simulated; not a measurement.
{"title": "The residual resistivity of TiSi2 (C54) with O between the sites, 2.9 for each 100 of all its sites", "composition, at.%": {"Ti": 32.4, "Si": 64.8, "O": 2.8}, "the perfect crystal": "TiSi2 (C54), Fddd (70)", "series": ["The residual resistivity of TiSi2 (C54) with O between the sites", "The residual resistivity of TiSi2 (C54) with defects, about 3 for each 100 of all the crystal's sites", "The residual resistivity of conductors with O between the sites, about 3 for each 100 of all the crystal's sites"], "method": "The Kubo–Greenwood formula, summed by our own script on the levels and velocities of plane-wave PAW DFT in VASP 6.6.1, in r²SCAN, PBEsol and LDA, all on structures that PBEsol relaxed at 520 eV on 2×2×2 k-points. Each method has one self-consistent run on each cell, on 8 other inequivalent k-points, at 400 eV, with a Gaussian smearing of 0.1 eV and the PBE PAW datasets O, Si and Ti_pv. The runs have no spin, and no moments were tried. A periodic cell conducts perfectly by itself, so each one's conductivity, as a mean over directions, was summed with an added scattering rate η of 0.1 to 0.5 eV (a Lorentzian's half width), and fitted to 1/(ρ + aη) + cη. The result is the cells' mean ρ, and the extrapolation is our own. The atoms are at rest, so it leaves out phonons, as well as grain boundaries, surfaces, spin–orbit coupling and localisation beyond the cell.", "structures found by": "Three supercells of different shapes each had 70 Ti and 140 Si sites. In each, 6 O atoms were put at random, but at least 2.45 Å apart, on images of one place. That place is the lowest that the learned potential PET-MAD found for a lone one, by relaxing it from 8 holes and points between neighbours. Each cell was shaken and relaxed on PET-MAD, and PBEsol then relaxed its atoms and its cell. The disorder is frozen in, and wasn't annealed. We didn't calculate whether the crystal would hold so much, or would hold it in this form, so a real film may instead have other defects, clusters or a second phase.", "our tests": "We compared about 680 of our results with about 3 defects for each 100 sites, in PBEsol, with the dilute limit by another method and program, which they needn't match exactly. In hosts with ample carriers, about 530 defects with no spin gave a median of 0.99 times that limit, with four fifths between 0.78 and 1.22 times, and all between 0.3 and 2.5. Another 70 weak scatterers, whose limit is under 5 µΩ·cm, gave 0.8 to 2.3 times, and 34 that were run with spin 0.2 to 1.9. In semimetals and other hosts with few carriers, 46 gave 0.1 to 3.3 times. That leaves out the cases that we call unresolved and ten whose guests lay in another place, and no larger amount was compared. The functionals share these errors, so their spread is no bound on them.", "lab check": "This method narrowly passed its lab check on crystals. r²SCAN (or PBEsol, for three with moments) was off by a factor of 1.32 on average, where our limit for passing is 1.35, against the measured residual resistivities of 21 crystals with 2 to 26% of vacancies or solutes. It gave 0.6 to 1.3 times the measured value, but 3.5 times for one nitride whose perfect crystal is unstable. It put in the right order all ten pairs that differ only in amount, and whose measured values differ by over 20%. None had interstitials or exchanged atoms, and none was of NiAl, TiN, Ru, Mo, Rh or Ir.", "results": {"r²SCAN": {"the same from each cell alone, µΩ·cm": [55.5, 55.4, 54.0], "the same from η of 0.2 to 0.6 eV, µΩ·cm": 60.9, "the same for the perfect crystal, which should give zero, µΩ·cm": 1.1, "states at the Fermi level, per eV and atom": 0.32, "the perfect crystal's states there": 0.36}, "PBEsol": {"the same from each cell alone, µΩ·cm": [56.5, 58.0, 55.8], "the same from η of 0.2 to 0.6 eV, µΩ·cm": 63.2, "the same for the perfect crystal, which should give zero, µΩ·cm": 1.4, "states at the Fermi level, per eV and atom": 0.35, "the perfect crystal's states there": 0.39}, "LDA": {"the same from each cell alone, µΩ·cm": [58.5, 56.6], "the same from η of 0.2 to 0.6 eV, µΩ·cm": 63.9, "the same for the perfect crystal, which should give zero, µΩ·cm": 1.4, "states at the Fermi level, per eV and atom": 0.35, "the perfect crystal's states there": 0.4}}, "the methods' range, as % of their mean": 4, "the resistivity over the number of defects for each 100 of all the sites, µΩ·cm": {"r²SCAN": 19, "PBEsol": 20, "LDA": 20}, "each element's rough share of the states at the Fermi level within the atoms' spheres, in r²SCAN, %": {"Ti": 82, "Si": 17, "O": 1}, "the relaxed cells, in PBEsol": {"density, g/cm³": 4.16, "the perfect crystal's density, g/cm³": 4.18, "swelling over the perfect crystal with as many sites, % by volume (unsure by 0.5 points or more)": 1.9, "a guest's mean number of host atoms within 1.25 times its distance from the second nearest": {"Si": 2.0}, "the largest principal strain of any cell against the perfect crystal, at equal volumes, % (unsure by up to 2 points)": 0.5, "rms move of the atoms from their sites, Å": 0.13, "shortest and typical distance from an atom of the first element to the nearest of the second, Å": {"O–O": [2.56, 4.6], "O–Ti": [2.16, 2.21], "O–Si": [1.69, 1.69], "Ti–Ti": [3.05, 3.16], "Ti–Si": [2.43, 2.54], "Si–Si": [2.31, 2.51]}}, "the first cell": {"vectors, Å": [[-4.753, -12.337, 4.263], [4.762, 4.139, 12.874], [-11.943, 8.264, 4.31]], "atoms, Å": [["O", -7.81, 3.08, 18.25], ["O", -7.77, -5.12, 9.68], ["O", -6.57, -0.92, 11.83], ["O", -2.97, -7.22, 11.84], ["O", 1.79, 1.12, 11.76], ["O", -0.67, -7.11, 15.98], ["Si", -15.41, -3.42, 10.83], ["Si", -3.58, -8.9, 6.43], ["Si", -14.27, -2.73, 12.88], ["Si", -2.4, -5.48, 8.58], ["Si", -3.55, -3.36, 6.41], ["Si", -3.56, -0.67, 6.39], ["Si", -2.37, -2.78, 8.57], ["Si", -2.42, 2.83, 8.57], ["Si", -1.21, 0.71, 6.41], ["Si", -1.25, 3.4, 6.45], ["Si", -0.09, 1.45, 8.48], ["Si", -4.81, -5.36, 12.86], ["Si", -3.79, -7.71, 10.43], ["Si", -3.6, -4.72, 10.7], ["Si", -2.12, -6.5, 13.11], ["Si", -2.39, -1.28, 12.85], ["Si", -1.19, -3.39, 10.71], ["Si", -1.24, -0.73, 10.74], ["Si", 0.0, -2.74, 12.85], ["Si", -0.03, 2.85, 12.9], ["Si", 0.94, 0.49, 10.42], ["Si", 1.02, 3.58, 10.77], ["Si", 2.63, 1.57, 13.17], ["Si", -2.4, -5.34, 17.19], ["Si", -1.45, -7.98, 14.75], ["Si", -1.21, -4.66, 15.02], ["Si", -4.59, -10.86, 4.55], ["Si", -4.74, -5.43, 4.23], ["Si", 1.16, -3.3, 14.98], ["Si", 1.23, -0.62, 14.97], ["Si", -2.36, -6.86, 4.29], ["Si", -2.36, -1.34, 4.29], ["Si", -13.03, 4.81, 6.56], ["Si", -1.16, -0.66, 2.15], ["Si", -11.91, 5.53, 8.64], ["Si", -4.75, -9.58, 8.56], ["Si", -5.96, 0.73, 6.4], ["Si", -5.98, 3.41, 6.44], ["Si", -4.78, 1.39, 8.55], ["Si", -4.85, 6.83, 8.69], ["Si", -3.63, 4.75, 6.43], ["Si", -8.6, -4.5, 11.02], ["Si", -2.43, 5.53, 8.55], ["Si", -7.41, -1.51, 13.18], ["Si", -5.9, -3.38, 10.73], ["Si", -5.72, -0.49, 10.42], ["Si", -4.75, -2.75, 12.89], ["Si", -4.76, 2.78, 12.83], ["Si", -3.54, 0.79, 10.72], ["Si", -3.58, 3.45, 10.72], ["Si", -2.38, 1.4, 12.85], ["Si", -2.4, 6.93, 12.9], ["Si", -1.22, 4.91, 10.7], ["Si", -5.96, -4.79, 15.05], ["Si", -0.03, 5.5, 12.89], ["Si", -4.77, -1.27, 17.15], ["Si", -3.58, -3.33, 15.02], ["Si", -3.6, -0.66, 14.98], ["Si", -2.37, -2.7, 17.12], ["Si", -7.17, -1.32, 4.27], ["Si", -1.18, 0.76, 14.99], ["Si", -1.22, 3.46, 15.02], ["Si", -4.77, -2.75, 4.28], ["Si", -4.79, 2.79, 4.3], ["Si", -3.59, 0.75, 2.15], ["Si", -8.37, -8.92, 6.43], ["Si", -2.41, 1.34, 4.3], ["Si", -6.96, -5.6, 8.27], ["Si", -5.98, -7.51, 6.38], ["Si", -5.89, -4.72, 6.3], ["Si", -4.78, -6.83, 8.47], ["Si", -4.68, -1.38, 8.45], ["Si", -8.34, 4.85, 6.45], ["Si", -8.34, 7.53, 6.46], ["Si", -7.19, 5.48, 8.6], ["Si", -11.92, -1.29, 12.87], ["Si", -10.79, -3.32, 10.68], ["Si", -10.72, -0.67, 10.75], ["Si", -9.59, -2.74, 12.87], ["Si", -9.57, 2.83, 12.86], ["Si", -8.38, 0.81, 10.7], ["Si", -8.37, 3.44, 10.72], ["Si", -7.19, 1.51, 12.84], ["Si", -7.15, 6.89, 12.88], ["Si", -5.97, 4.87, 10.73], ["Si", -5.99, 7.56, 10.77], ["Si", -4.77, 5.49, 12.87], ["Si", -9.56, -1.36, 17.19], ["Si", -8.36, -3.38, 15.05], ["Si", -8.45, -0.6, 15.11], ["Si", -7.17, -2.74, 17.18], ["Si", -6.92, 2.61, 16.87], ["Si", -6.0, 0.7, 14.97], ["Si", -5.9, 3.51, 14.9], ["Si", -4.74, 1.35, 17.18], ["Si", -9.53, 2.79, 4.29], ["Si", -3.56, 4.87, 15.01], ["Si", -3.58, 7.55, 15.04], ["Si", -7.17, 1.36, 4.29], ["Si", -11.91, -5.43, 8.58], ["Si", -10.74, -7.5, 6.42], ["Si", -10.71, -4.8, 6.44], ["Si", -9.56, -6.9, 8.54], ["Si", -9.54, -1.3, 8.58], ["Si", -8.31, -3.4, 6.45], ["Si", -8.36, -0.7, 6.41], ["Si", -7.1, -2.6, 8.6], ["Si", -7.18, 2.82, 8.57], ["Si", -13.12, 0.78, 10.73], ["Si", -1.18, -4.82, 6.43], ["Si", -11.95, 1.39, 12.88], ["Si", 0.0, -1.36, 8.56], ["Si", -10.74, 4.86, 10.75], ["Si", -10.75, 7.54, 10.73], ["Si", -9.54, 5.48, 12.88], ["Si", 2.37, 2.61, 8.6], ["Si", -8.35, 8.97, 10.74], ["Si", -13.12, -0.74, 15.0], ["Si", -7.17, 9.55, 12.89], ["Si", 0.07, -5.44, 12.85], ["Si", -10.79, 0.75, 15.0], ["Si", -10.74, 3.43, 15.02], ["Si", -9.6, 1.32, 17.16], ["Si", -9.53, 6.84, 17.17], ["Si", -8.33, 4.82, 15.04], ["Si", -8.34, 7.46, 15.01], ["Si", -7.13, 5.58, 17.18], ["Si", -7.09, 10.98, 17.18], ["Si", -5.96, 8.95, 15.05], ["Si", -10.73, -0.73, 19.3], ["Si", -9.54, 5.46, 4.33], ["Si", -14.33, -1.35, 8.65], ["Si", -8.38, 0.64, 19.31], ["Si", -13.36, -0.42, 6.72], ["Si", -11.95, -2.69, 8.55], ["Si", -11.91, 2.84, 8.6], ["Si", -10.72, 0.77, 6.45], ["Si", -10.7, 3.41, 6.45], ["Si", -9.55, 1.4, 8.58], ["Si", -9.54, 6.92, 8.6], ["Ti", -1.25, -6.22, 10.73], ["Ti", -2.36, -8.25, 8.52], ["Ti", -1.2, 2.11, 10.7], ["Ti", -2.38, 0.03, 8.56], ["Ti", -3.61, -6.08, 15.05], ["Ti", 0.02, 4.19, 8.55], ["Ti", -1.18, -1.98, 14.98], ["Ti", -2.39, -4.0, 12.86], ["Ti", -3.57, -2.0, 2.19], ["Ti", 0.05, 0.1, 12.82], ["Ti", -5.97, -10.24, 6.47], ["Ti", 2.43, 4.26, 12.88], ["Ti", -3.57, -6.14, 6.39], ["Ti", -4.74, -8.17, 4.28], ["Ti", -1.19, -2.04, 6.44], ["Ti", -2.38, -4.1, 4.29], ["Ti", 1.19, 2.01, 6.41], ["Ti", 0.01, 0.01, 4.3], ["Ti", -3.58, 6.21, 10.75], ["Ti", -4.79, 4.14, 8.59], ["Ti", -5.96, -2.04, 15.08], ["Ti", -7.14, -4.08, 12.94], ["Ti", -3.6, 2.09, 15.0], ["Ti", -4.82, 0.01, 12.82], ["Ti", -1.21, 6.21, 15.04], ["Ti", -2.38, 4.16, 12.86], ["Ti", -8.36, -6.17, 6.36], ["Ti", -4.77, -4.05, 17.16], ["Ti", -5.96, -2.02, 6.4], ["Ti", -7.15, -4.08, 4.24], ["Ti", -3.59, 2.07, 6.43], ["Ti", -4.77, 0.01, 4.27], ["Ti", -6.02, -6.08, 10.65], ["Ti", -7.14, -8.24, 8.54], ["Ti", -3.57, -2.02, 10.69], ["Ti", -4.76, -4.08, 8.52], ["Ti", -10.74, -2.03, 15.02], ["Ti", -11.91, -4.08, 12.86], ["Ti", -8.4, 2.07, 14.97], ["Ti", -9.56, 0.06, 12.89], ["Ti", -5.96, 6.2, 15.02], ["Ti", -7.17, 4.17, 12.85], ["Ti", -8.36, -2.03, 19.32], ["Ti", -4.78, 8.24, 12.91], ["Ti", -10.79, -1.98, 6.4], ["Ti", -7.16, 0.0, 17.17], ["Ti", -8.35, 2.08, 6.43], ["Ti", -4.78, 4.16, 17.13], ["Ti", -5.98, 6.2, 6.47], ["Ti", -7.16, 4.13, 4.3], ["Ti", -8.28, -1.9, 10.77], ["Ti", -9.47, -4.12, 8.6], ["Ti", -5.97, 2.14, 10.69], ["Ti", -7.18, 0.08, 8.52], ["Ti", 1.21, -2.11, 10.7], ["Ti", -0.01, -4.11, 8.58], ["Ti", -8.4, 10.14, 15.07], ["Ti", -9.53, 8.21, 12.84], ["Ti", -10.83, 2.04, 19.37], ["Ti", -11.91, -0.02, 17.12], ["Ti", -13.11, 2.14, 6.46], ["Ti", -9.51, 4.1, 17.19], ["Ti", -10.73, 6.2, 6.47], ["Ti", -7.16, 8.26, 17.2], ["Ti", -13.11, -2.01, 10.73], ["Ti", -14.31, -4.09, 8.6], ["Ti", -10.75, 2.1, 10.73], ["Ti", -11.91, 0.07, 8.64], ["Ti", -8.36, 6.2, 10.74], ["Ti", -9.55, 4.17, 8.59]]}, "run_times": ["relaxations with the learned potential PET-MAD, and not DFT, 5 runs (55 to 216 atoms): 28 to 47 s each on 4 vCPUs (AMD EPYC, Intel Xeon).", "PBEsol relaxation, in VASP, 4 runs (210 to 216 atoms): 850 to 5,719 s each on 32 vCPUs (AMD EPYC).", "r²SCAN single point with optical matrix elements, in VASP, 6 runs (210 to 216 atoms): 1,376 to 4,389 s each on 32 vCPUs (AMD EPYC, Intel Xeon).", "PBEsol single point with optical matrix elements, in VASP, 6 runs (210 to 216 atoms): 994 to 3,776 s each on 32 vCPUs (AMD EPYC, Intel Xeon).", "LDA single point with optical matrix elements, in VASP, 6 runs (210 to 216 atoms): 929 to 1,854 s each on 32 vCPUs (AMD EPYC, Intel Xeon)."]}